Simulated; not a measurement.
{"material": "amorphous Ca₀.₉Si₀.₁O₁.₁ on GaN", "family": "amorphous insulators on GaN and silicon carbide", "design": {"channel": "GaN", "host": "Ca", "guest": "Si", "share": 0.1, "nitrogen": 0}, "what": "one periodic stack of amorphous Ca₀.₉Si₀.₁O₁.₁ and GaN(0001), with two interfaces", "formula": "Ca50Ga120H18N120O71Si6", "method": "Quenched from the melt with the learned potential PET-MAD, and partly relaxed in r²SCAN with the channel's inner planes held. The barriers use this stack's line-up, HSE06 edges for the channel, and dielectric-dependent PBE0 edges for the vibrating glass. The channel is two mirrored halves, whose backs are capped with hydrogen and face each other across a gap.", "check_against_measurements": {"summary": "Barriers for holes were compared with 18 photoemission values from three groups, mostly of simple oxides on GaN. A change of insulator within one group's values was 0.63 eV off, against 1.03 eV for predicting no change, but among the metal oxides alone it was hardly better than predicting no change. Barriers for electrons failed the same check (1.6 eV off, no better than no change), and oxynitrides, the interface's own dipole and the other properties are unchecked.", "properties": {"barrier for holes": {"bar": "missed, with an error in a change of 0.63 eV, where 0.5 was allowed and predicting no change gives 1.03", "least_change_taken_as_resolved": "0.65 eV"}}, "failed": {"barrier for electrons": "an error in a change of 1.63 eV, against a bar of 0.50 and 1.60 for predicting no change"}}, "known_limit": "Against 12 measured cases on GaN and SiC, ten of this method's conduction edges were within about 0.8 eV, as often high as low. MgO's was about 3 eV too low, and that of an oxide of Al and Ti 1.5 eV too high. So a change in the barrier for electrons between insulators was no better than predicting none.", "caveats": ["By our own rule, a cell is partly crystallised if its cations' strongest Bragg peak is over half a perfect crystal's. Glassy ones have 0.15 to 0.4 of it, and some lie between.", "The hybrid's gaps of these glasses can miss those of real films by about 2 eV either way. Silica's is 9.9 eV against a measured 8.9 (Afanas'ev and Stesmans, 2000), and MgO's barriers on GaN are 2.3 eV for holes and 0.1 for electrons, against a measured 1.2 and 2.8 (Supardan and colleagues, 2019)."], "quench_ps": 13.8, "partly_crystallised": false, "strongest_bragg_peak_of_the_cations": 0.241, "barriers_ev": {"electrons": 0.953, "holes": 1.163}, "r2scan_gap_at_one_k_point_ev": 2.043, "largest_force_left_ev_angstrom": 0.038, "structure_from_learned_potential": {"lattice_angstrom": [[9.567, 5.524, 0.0], [-9.567, 5.524, 0.0], [0.0, 0.0, 53.534]], "sites_fractional": [["Ga", 0.9985, 0.5054, 0.525], ["Ga", 0.168, 0.8333, 0.5171], ["Ga", 0.018, 0.999, 0.5245], ["Ga", 0.1713, 0.337, 0.5261], ["Ga", 0.3334, 0.66, 0.5269], ["Ga", 0.3301, 0.1703, 0.5143], ["Ga", 0.5076, 0.5044, 0.5265], ["Ga", 0.6698, 0.8427, 0.5254], ["Ga", 0.4959, 0.9928, 0.5244], ["Ga", 0.6616, 0.3206, 0.5253], ["Ga", 0.8319, 0.6641, 0.5244], ["Ga", 0.8509, 0.1718, 0.5254], ["N", 0.1709, 0.6676, 0.512], ["N", 0.3344, 0.0027, 0.5105], ["N", 0.165, 0.1713, 0.5101], ["N", 0.339, 0.4985, 0.5129], ["N", 0.4965, 0.8287, 0.5123], ["N", 0.5028, 0.3339, 0.5119], ["N", 0.6695, 0.6731, 0.5128], ["N", 0.8473, 0.0018, 0.5134], ["N", 0.6705, 0.1581, 0.5132], ["N", 0.8249, 0.4931, 0.5125], ["N", 0.9993, 0.8279, 0.5106], ["N", 0.008, 0.3428, 0.5124], ["Ga", 0.1675, 0.6637, 0.4752], ["Ga", 0.3352, 0.9994, 0.4735], ["Ga", 0.1629, 0.1677, 0.4741], ["Ga", 0.3342, 0.4996, 0.4767], ["Ga", 0.4993, 0.8314, 0.4762], ["Ga", 0.5044, 0.3378, 0.4749], ["Ga", 0.6667, 0.668, 0.4764], ["Ga", 0.8344, 0.0001, 0.4765], ["Ga", 0.6681, 0.1657, 0.4764], ["Ga", 0.8325, 0.4992, 0.4761], ["Ga", 0.9976, 0.8325, 0.4745], ["Ga", 0.001, 0.3344, 0.4762], ["N", 0.0, 0.5, 0.4636], ["N", 0.1667, 0.8333, 0.4636], ["N", 0.0, 0.0, 0.4636], ["N", 0.1667, 0.3333, 0.4636], ["N", 0.3333, 0.6667, 0.4636], ["N", 0.3333, 0.1667, 0.4636], ["N", 0.5, 0.5, 0.4636], ["N", 0.6667, 0.8333, 0.4636], ["N", 0.5, 0.0, 0.4636], ["N", 0.6667, 0.3333, 0.4636], ["N", 0.8333, 0.6667, 0.4636], ["N", 0.8333, 0.1667, 0.4636], ["Ga", 0.0, 0.5, 0.4271], ["Ga", 0.1667, 0.8333, 0.4271], ["Ga", 0.0, 0.0, 0.4271], ["Ga", 0.1667, 0.3333, 0.4271], ["Ga", 0.3333, 0.6667, 0.4271], ["Ga", 0.3333, 0.1667, 0.4271], ["Ga", 0.5, 0.5, 0.4271], ["Ga", 0.6667, 0.8333, 0.4271], ["Ga", 0.5, 0.0, 0.4271], ["Ga", 0.6667, 0.3333, 0.4271], ["Ga", 0.8333, 0.6667, 0.4271], ["Ga", 0.8333, 0.1667, 0.4271], ["N", 0.1667, 0.6667, 0.4151], ["N", 0.3333, 1.0, 0.4151], ["N", 0.1667, 0.1667, 0.4151], ["N", 0.3333, 0.5, 0.4151], ["N", 0.5, 0.8333, 0.4151], ["N", 0.5, 0.3333, 0.4151], ["N", 0.6667, 0.6667, 0.4151], ["N", 0.8333, 1.0, 0.4151], ["N", 0.6667, 0.1667, 0.4151], ["N", 0.8333, 0.5, 0.4151], ["N", 0.0, 0.8333, 0.4151], ["N", 1.0, 0.3333, 0.4151], ["Ga", 0.1667, 0.6667, 0.3786], ["Ga", 0.3333, 1.0, 0.3786], ["Ga", 0.1667, 0.1667, 0.3786], ["Ga", 0.3333, 0.5, 0.3786], ["Ga", 0.5, 0.8333, 0.3786], ["Ga", 0.5, 0.3333, 0.3786], ["Ga", 0.6667, 0.6667, 0.3786], ["Ga", 0.8333, 1.0, 0.3786], ["Ga", 0.6667, 0.1667, 0.3786], ["Ga", 0.8333, 0.5, 0.3786], ["Ga", 0.0, 0.8333, 0.3786], ["Ga", 1.0, 0.3333, 0.3786], ["N", 0.0, 0.5, 0.3666], ["N", 0.1667, 0.8333, 0.3666], ["N", 0.0, 0.0, 0.3666], ["N", 0.1667, 0.3333, 0.3666], ["N", 0.3333, 0.6667, 0.3666], ["N", 0.3333, 0.1667, 0.3666], ["N", 0.5, 0.5, 0.3666], ["N", 0.6667, 0.8333, 0.3666], ["N", 0.5, 0.0, 0.3666], ["N", 0.6667, 0.3333, 0.3666], ["N", 0.8333, 0.6667, 0.3666], ["N", 0.8333, 0.1667, 0.3666], ["Ga", 0.0, 0.5, 0.33], ["Ga", 0.1667, 0.8333, 0.33], ["Ga", 0.0, 0.0, 0.33], ["Ga", 0.1667, 0.3333, 0.33], ["Ga", 0.3333, 0.6667, 0.33], ["Ga", 0.3333, 0.1667, 0.33], ["Ga", 0.5, 0.5, 0.33], ["Ga", 0.6667, 0.8333, 0.33], ["Ga", 0.5, 0.0, 0.33], ["Ga", 0.6667, 0.3333, 0.33], ["Ga", 0.8333, 0.6667, 0.33], ["Ga", 0.8333, 0.1667, 0.33], ["N", 0.1667, 0.6667, 0.3181], ["N", 0.3333, 1.0, 0.3181], ["N", 0.1667, 0.1667, 0.3181], ["N", 0.3333, 0.5, 0.3181], ["N", 0.5, 0.8333, 0.3181], ["N", 0.5, 0.3333, 0.3181], ["N", 0.6667, 0.6667, 0.3181], ["N", 0.8333, 1.0, 0.3181], ["N", 0.6667, 0.1667, 0.3181], ["N", 0.8333, 0.5, 0.3181], ["N", 0.0, 0.8333, 0.3181], ["N", 1.0, 0.3333, 0.3181], ["H", 0.3333, 1.0, 0.299], ["H", 0.1667, 0.1667, 0.299], ["H", 0.3333, 0.5, 0.299], ["H", 0.5, 0.8333, 0.299], ["H", 0.6667, 0.6667, 0.299], ["H", 0.6667, 0.1667, 0.299], ["H", 0.8333, 0.5, 0.299], ["H", 0.0, 0.8333, 0.299], ["H", 1.0, 0.3333, 0.299], ["Ga", 0.9998, 0.5, 0.0066], ["Ga", 0.1654, 0.8355, 0.0005], ["Ga", 0.9982, 0.9962, 0.0035], ["Ga", 0.1676, 0.3294, 0.9977], ["Ga", 0.3355, 0.6637, 0.9959], ["Ga", 0.3365, 0.173, 0.9994], ["Ga", 0.5061, 0.5001, 0.0011], ["Ga", 0.6672, 0.833, 0.997], ["Ga", 0.4961, 0.9981, 0.9987], ["Ga", 0.6722, 0.3289, 0.997], ["Ga", 0.8301, 0.6638, 0.0003], ["Ga", 0.8329, 0.1635, 0.999], ["N", 0.1695, 0.6683, 0.0108], ["N", 0.3306, 0.0021, 0.0113], ["N", 0.1677, 0.1668, 0.012], ["N", 0.332, 0.4964, 0.0107], ["N", 0.4971, 0.8301, 0.0105], ["N", 0.5065, 0.3306, 0.0118], ["N", 0.6704, 0.6718, 0.0126], ["N", 0.8312, 0.9983, 0.0123], ["N", 0.6664, 0.1631, 0.0115], ["N", 0.8315, 0.4975, 0.0122], ["N", 0.9991, 0.828, 0.0136], ["N", 0.0029, 0.3329, 0.0112], ["Ga", 0.17, 0.6692, 0.0486], ["Ga", 0.3339, 0.0012, 0.048], ["Ga", 0.1679, 0.1675, 0.0485], ["Ga", 0.333, 0.4999, 0.0474], ["Ga", 0.5002, 0.8329, 0.0471], ["Ga", 0.5013, 0.3327, 0.0481], ["Ga", 0.6674, 0.6687, 0.0484], ["Ga", 0.8313, 0.9988, 0.0484], ["Ga", 0.6663, 0.1663, 0.0477], ["Ga", 0.8304, 0.4993, 0.049], ["Ga", 0.9998, 0.832, 0.0492], ["Ga", 0.0005, 0.3307, 0.0487], ["N", 0.0, 0.5, 0.0605], ["N", 0.1667, 0.8333, 0.0605], ["N", 0.0, 0.0, 0.0605], ["N", 0.1667, 0.3333, 0.0605], ["N", 0.3333, 0.6667, 0.0605], ["N", 0.3333, 0.1667, 0.0605], ["N", 0.5, 0.5, 0.0605], ["N", 0.6667, 0.8333, 0.0605], ["N", 0.5, 0.0, 0.0605], ["N", 0.6667, 0.3333, 0.0605], ["N", 0.8333, 0.6667, 0.0605], ["N", 0.8333, 0.1667, 0.0605], ["Ga", 0.0, 0.5, 0.097], ["Ga", 0.1667, 0.8333, 0.097], ["Ga", 0.0, 0.0, 0.097], ["Ga", 0.1667, 0.3333, 0.097], ["Ga", 0.3333, 0.6667, 0.097], ["Ga", 0.3333, 0.1667, 0.097], ["Ga", 0.5, 0.5, 0.097], ["Ga", 0.6667, 0.8333, 0.097], ["Ga", 0.5, 0.0, 0.097], ["Ga", 0.6667, 0.3333, 0.097], ["Ga", 0.8333, 0.6667, 0.097], ["Ga", 0.8333, 0.1667, 0.097], ["N", 0.1667, 0.6667, 0.109], ["N", 0.3333, 1.0, 0.109], ["N", 0.1667, 0.1667, 0.109], ["N", 0.3333, 0.5, 0.109], ["N", 0.5, 0.8333, 0.109], ["N", 0.5, 0.3333, 0.109], ["N", 0.6667, 0.6667, 0.109], ["N", 0.8333, 1.0, 0.109], ["N", 0.6667, 0.1667, 0.109], ["N", 0.8333, 0.5, 0.109], ["N", 0.0, 0.8333, 0.109], ["N", 1.0, 0.3333, 0.109], ["Ga", 0.1667, 0.6667, 0.1455], ["Ga", 0.3333, 1.0, 0.1455], ["Ga", 0.1667, 0.1667, 0.1455], ["Ga", 0.3333, 0.5, 0.1455], ["Ga", 0.5, 0.8333, 0.1455], ["Ga", 0.5, 0.3333, 0.1455], ["Ga", 0.6667, 0.6667, 0.1455], ["Ga", 0.8333, 1.0, 0.1455], ["Ga", 0.6667, 0.1667, 0.1455], ["Ga", 0.8333, 0.5, 0.1455], ["Ga", 0.0, 0.8333, 0.1455], ["Ga", 1.0, 0.3333, 0.1455], ["N", 0.0, 0.5, 0.1575], ["N", 0.1667, 0.8333, 0.1575], ["N", 0.0, 0.0, 0.1575], ["N", 0.1667, 0.3333, 0.1575], ["N", 0.3333, 0.6667, 0.1575], ["N", 0.3333, 0.1667, 0.1575], ["N", 0.5, 0.5, 0.1575], ["N", 0.6667, 0.8333, 0.1575], ["N", 0.5, 0.0, 0.1575], ["N", 0.6667, 0.3333, 0.1575], ["N", 0.8333, 0.6667, 0.1575], ["N", 0.8333, 0.1667, 0.1575], ["Ga", 0.0, 0.5, 0.1941], ["Ga", 0.1667, 0.8333, 0.1941], ["Ga", 0.0, 0.0, 0.1941], ["Ga", 0.1667, 0.3333, 0.1941], ["Ga", 0.3333, 0.6667, 0.1941], ["Ga", 0.3333, 0.1667, 0.1941], ["Ga", 0.5, 0.5, 0.1941], ["Ga", 0.6667, 0.8333, 0.1941], ["Ga", 0.5, 0.0, 0.1941], ["Ga", 0.6667, 0.3333, 0.1941], ["Ga", 0.8333, 0.6667, 0.1941], ["Ga", 0.8333, 0.1667, 0.1941], ["N", 0.1667, 0.6667, 0.206], ["N", 0.3333, 1.0, 0.206], ["N", 0.1667, 0.1667, 0.206], ["N", 0.3333, 0.5, 0.206], ["N", 0.5, 0.8333, 0.206], ["N", 0.5, 0.3333, 0.206], ["N", 0.6667, 0.6667, 0.206], ["N", 0.8333, 1.0, 0.206], ["N", 0.6667, 0.1667, 0.206], ["N", 0.8333, 0.5, 0.206], ["N", 0.0, 0.8333, 0.206], ["N", 1.0, 0.3333, 0.206], ["H", 0.3333, 1.0, 0.2251], ["H", 0.1667, 0.1667, 0.2251], ["H", 0.3333, 0.5, 0.2251], ["H", 0.5, 0.8333, 0.2251], ["H", 0.6667, 0.6667, 0.2251], ["H", 0.6667, 0.1667, 0.2251], ["H", 0.8333, 0.5, 0.2251], ["H", 0.0, 0.8333, 0.2251], ["H", 1.0, 0.3333, 0.2251], ["Ca", 0.7352, 0.9108, 0.6262], ["O", 0.9938, 0.3993, 0.6657], ["O", 0.8848, 0.1916, 0.5592], ["Ca", 0.5681, 0.3807, 0.9428], ["O", 0.302, 0.2369, 0.5999], ["O", 0.8857, 0.4224, 0.6083], ["Si", 0.0427, 0.4997, 0.7897], ["O", 0.3604, 0.4374, 0.6643], ["O", 0.8204, 0.1301, 0.9147], ["Ca", 0.1239, 0.2755, 0.639], ["O", 0.6213, 0.5544, 0.912], ["O", 0.9062, 0.8659, 0.6015], ["Ca", 0.5759, 0.2158, 0.6735], ["Ca", 0.2025, 0.8204, 0.6873], ["Ca", 0.8844, 0.6413, 0.7792], ["Ca", 0.1655, 0.677, 0.9388], ["O", 0.5105, 0.286, 0.8604], ["O", 0.3492, 0.7638, 0.6591], ["O", 0.1046, 0.2096, 0.6847], ["Ca", 0.9516, 0.0757, 0.9404], ["Ca", 0.0786, 0.1361, 0.7261], ["Ca", 0.6733, 0.1056, 0.5731], ["Ca", 0.6995, 0.7227, 0.5785], ["O", 0.172, 0.1299, 0.926], ["O", 0.8699, 0.6762, 0.9663], ["O", 0.143, 0.8388, 0.9647], ["Ca", 0.9814, 0.867, 0.6416], ["O", 0.8933, 0.8206, 0.7971], ["O", 0.6814, 0.0916, 0.6676], ["O", 0.6617, 0.84, 0.9628], ["O", 0.2036, 0.6153, 0.7795], ["O", 0.6252, 0.2781, 0.559], ["O", 0.6037, 0.0132, 0.611], ["Ca", 0.7861, 0.4744, 0.5769], ["O", 0.9751, 0.5308, 0.913], ["O", 0.1167, 0.004, 0.5538], ["O", 0.935, 0.4645, 0.7656], ["Ca", 0.8439, 0.6463, 0.9081], ["O", 0.3252, 0.7467, 0.7215], ["Ca", 0.1958, 0.4457, 0.6892], ["Si", 0.0017, 0.7894, 0.7304], ["O", 0.1501, 0.0688, 0.8227], ["Si", 0.9907, 0.8282, 0.9571], ["O", 0.3142, 0.6442, 0.9621], ["O", 0.6606, 0.878, 0.5587], ["O", 0.4465, 0.9788, 0.5574], ["O", 0.0391, 0.7146, 0.6553], ["Ca", 0.9402, 0.8814, 0.8386], ["O", 0.8506, 0.0553, 0.7233], ["Ca", 0.0122, 0.1022, 0.5816], ["Ca", 0.0483, 0.6157, 0.8725], ["Ca", 0.452, 0.3956, 0.8917], ["O", 0.1476, 0.2848, 0.9631], ["Ca", 0.0233, 0.1659, 0.8134], ["O", 0.5733, 0.7177, 0.7022], ["O", 0.4747, 0.006, 0.9652], ["Si", 0.2547, 0.2609, 0.9453], ["Ca", 0.2956, 0.1965, 0.6746], ["O", 0.2609, 0.8495, 0.9123], ["O", 0.8534, 0.687, 0.558], ["O", 0.9775, 0.8458, 0.9276], ["Ca", 0.0695, 0.5578, 0.6336], ["Ca", 0.3552, 0.463, 0.5834], ["O", 0.3448, 0.2107, 0.964], ["Si", 0.2994, 0.129, 0.6208], ["Ca", 0.7914, 0.2219, 0.6303], ["O", 0.8446, 0.7491, 0.7398], ["Ca", 0.3562, 0.1065, 0.8298], ["Ca", 0.135, 0.948, 0.8956], ["Ca", 0.7948, 0.1161, 0.8745], ["Ca", 0.504, 0.6308, 0.9435], ["Ca", 0.8941, 0.5367, 0.6799], ["O", 0.4421, 0.1872, 0.6374], ["O", 0.172, 0.0915, 0.6404], ["O", 0.5819, 0.0886, 0.8753], ["O", 0.5461, 0.5133, 0.9689], ["O", 0.9717, 0.7669, 0.8726], ["O", 0.0054, 0.586, 0.8101], ["Ca", 0.4295, 0.968, 0.6376], ["Ca", 0.7968, 0.8981, 0.7654], ["O", 0.7793, 0.8089, 0.6604], ["O", 0.0627, 0.9283, 0.7129], ["O", 0.5435, 0.7013, 0.608], ["O", 0.3548, 0.3954, 0.9287], ["O", 0.3114, 0.6273, 0.5603], ["Ca", 0.8677, 0.3304, 0.9375], ["Ca", 0.1203, 0.9699, 0.785], ["O", 0.2513, 0.7021, 0.8557], ["O", 0.8811, 0.0457, 0.8453], ["O", 0.2036, 0.4779, 0.6149], ["O", 0.0171, 0.1017, 0.7694], ["Ca", 0.3873, 0.8661, 0.88], ["O", 0.9916, 0.9611, 0.97], ["Ca", 0.1141, 0.587, 0.7381], ["O", 0.3212, 0.9505, 0.798], ["Ca", 0.8895, 0.1913, 0.6893], ["O", 0.5645, 0.8359, 0.7628], ["O", 0.0941, 0.8, 0.7551], ["O", 0.4795, 0.2071, 0.9082], ["Ca", 0.463, 0.6654, 0.7376], ["O", 0.7141, 0.3387, 0.9637], ["O", 0.9907, 0.5363, 0.5579], ["Ca", 0.3701, 0.857, 0.7637], ["Ca", 0.8063, 0.8561, 0.7024], ["Ca", 0.6504, 0.0141, 0.9461], ["O", 0.0912, 0.375, 0.7266], ["Ca", 0.2361, 0.7425, 0.8169], ["Ca", 0.4596, 0.8113, 0.5819], ["Si", 0.4847, 0.16, 0.8793], ["O", 0.0029, 0.6673, 0.7129], ["O", 0.1734, 0.3123, 0.5596], ["O", 0.9285, 0.1444, 0.618], ["Ca", 0.049, 0.8208, 0.5789], ["Ca", 0.3898, 0.6124, 0.6383], ["Ca", 0.5035, 0.8729, 0.6912], ["Ca", 0.3782, 0.1338, 0.5699], ["Ca", 0.9386, 0.2519, 0.7568], ["O", 0.2744, 0.987, 0.6057], ["Ca", 0.3325, 0.0275, 0.9407], ["Ca", 0.0491, 0.4086, 0.5799], ["O", 0.5395, 0.5071, 0.5598], ["Ca", 0.5962, 0.5812, 0.6733], ["O", 0.6699, 0.4361, 0.6818], ["O", 0.8474, 0.1652, 0.9655], ["O", 0.3764, 0.0368, 0.6838], ["O", 0.0249, 0.3512, 0.7974], ["O", 0.3283, 0.0313, 0.8701]]}, "structure_after_r2scan": {"lattice_angstrom": [[9.567, 5.524, 0.0], [-9.567, 5.524, 0.0], [0.0, 0.0, 53.534]], "sites_fractional": [["Ga", 0.9957, 0.5046, 0.5251], ["Ga", 0.1658, 0.8319, 0.5177], ["Ga", 0.0135, 0.9987, 0.5253], ["Ga", 0.1684, 0.3358, 0.5267], ["Ga", 0.3303, 0.6583, 0.5267], ["Ga", 0.3291, 0.1705, 0.5145], ["Ga", 0.5046, 0.5036, 0.5269], ["Ga", 0.6658, 0.8424, 0.5257], ["Ga", 0.4903, 0.9916, 0.5244], ["Ga", 0.6583, 0.3202, 0.5254], ["Ga", 0.8302, 0.6659, 0.5251], ["Ga", 0.848, 0.1715, 0.5259], ["N", 0.1681, 0.6663, 0.5121], ["N", 0.3308, 0.002, 0.5104], ["N", 0.1628, 0.1699, 0.5107], ["N", 0.336, 0.4967, 0.513], ["N", 0.4933, 0.8285, 0.5124], ["N", 0.5009, 0.3345, 0.512], ["N", 0.6668, 0.6729, 0.5132], ["N", 0.8436, 0.0015, 0.5137], ["N", 0.6674, 0.1575, 0.5135], ["N", 0.8227, 0.4941, 0.5128], ["N", 0.998, 0.8289, 0.5112], ["N", 0.0053, 0.3415, 0.5127], ["Ga", 0.1673, 0.6639, 0.4754], ["Ga", 0.3347, 0.9992, 0.4736], ["Ga", 0.1624, 0.1677, 0.4745], ["Ga", 0.3338, 0.4993, 0.4768], ["Ga", 0.499, 0.8315, 0.4762], ["Ga", 0.5042, 0.338, 0.4751], ["Ga", 0.6663, 0.668, 0.4767], ["Ga", 0.8341, 0.0, 0.4768], ["Ga", 0.6678, 0.1655, 0.4766], ["Ga", 0.832, 0.4994, 0.4764], ["Ga", 0.9974, 0.8325, 0.4749], ["Ga", 0.0009, 0.3344, 0.4765], ["N", 0.0, 0.5, 0.4636], ["N", 0.1667, 0.8333, 0.4636], ["N", 0.0, 0.0, 0.4636], ["N", 0.1667, 0.3333, 0.4636], ["N", 0.3333, 0.6667, 0.4636], ["N", 0.3333, 0.1667, 0.4636], ["N", 0.5, 0.5, 0.4636], ["N", 0.6667, 0.8333, 0.4636], ["N", 0.5, 0.0, 0.4636], ["N", 0.6667, 0.3333, 0.4636], ["N", 0.8333, 0.6667, 0.4636], ["N", 0.8333, 0.1667, 0.4636], ["Ga", 0.0, 0.5, 0.4271], ["Ga", 0.1667, 0.8333, 0.4271], ["Ga", 0.0, 0.0, 0.4271], ["Ga", 0.1667, 0.3333, 0.4271], ["Ga", 0.3333, 0.6667, 0.4271], ["Ga", 0.3333, 0.1667, 0.4271], ["Ga", 0.5, 0.5, 0.4271], ["Ga", 0.6667, 0.8333, 0.4271], ["Ga", 0.5, 0.0, 0.4271], ["Ga", 0.6667, 0.3333, 0.4271], ["Ga", 0.8333, 0.6667, 0.4271], ["Ga", 0.8333, 0.1667, 0.4271], ["N", 0.1667, 0.6667, 0.4151], ["N", 0.3333, 1.0, 0.4151], ["N", 0.1667, 0.1667, 0.4151], ["N", 0.3333, 0.5, 0.4151], ["N", 0.5, 0.8333, 0.4151], ["N", 0.5, 0.3333, 0.4151], ["N", 0.6667, 0.6667, 0.4151], ["N", 0.8333, 1.0, 0.4151], ["N", 0.6667, 0.1667, 0.4151], ["N", 0.8333, 0.5, 0.4151], ["N", 0.0, 0.8333, 0.4151], ["N", 1.0, 0.3333, 0.4151], ["Ga", 0.1667, 0.6667, 0.3786], ["Ga", 0.3333, 1.0, 0.3786], ["Ga", 0.1667, 0.1667, 0.3786], ["Ga", 0.3333, 0.5, 0.3786], ["Ga", 0.5, 0.8333, 0.3786], ["Ga", 0.5, 0.3333, 0.3786], ["Ga", 0.6667, 0.6667, 0.3786], ["Ga", 0.8333, 1.0, 0.3786], ["Ga", 0.6667, 0.1667, 0.3786], ["Ga", 0.8333, 0.5, 0.3786], ["Ga", 0.0, 0.8333, 0.3786], ["Ga", 1.0, 0.3333, 0.3786], ["N", 0.0, 0.5, 0.3666], ["N", 0.1667, 0.8333, 0.3666], ["N", 0.0, 0.0, 0.3666], ["N", 0.1667, 0.3333, 0.3666], ["N", 0.3333, 0.6667, 0.3666], ["N", 0.3333, 0.1667, 0.3666], ["N", 0.5, 0.5, 0.3666], ["N", 0.6667, 0.8333, 0.3666], ["N", 0.5, 0.0, 0.3666], ["N", 0.6667, 0.3333, 0.3666], ["N", 0.8333, 0.6667, 0.3666], ["N", 0.8333, 0.1667, 0.3666], ["Ga", 0.0, 0.5, 0.33], ["Ga", 0.1667, 0.8333, 0.33], ["Ga", 0.0, 0.0, 0.33], ["Ga", 0.1667, 0.3333, 0.33], ["Ga", 0.3333, 0.6667, 0.33], ["Ga", 0.3333, 0.1667, 0.33], ["Ga", 0.5, 0.5, 0.33], ["Ga", 0.6667, 0.8333, 0.33], ["Ga", 0.5, 0.0, 0.33], ["Ga", 0.6667, 0.3333, 0.33], ["Ga", 0.8333, 0.6667, 0.33], ["Ga", 0.8333, 0.1667, 0.33], ["N", 0.1667, 0.6667, 0.3181], ["N", 0.3333, 1.0, 0.3181], ["N", 0.1667, 0.1667, 0.3181], ["N", 0.3333, 0.5, 0.3181], ["N", 0.5, 0.8333, 0.3181], ["N", 0.5, 0.3333, 0.3181], ["N", 0.6667, 0.6667, 0.3181], ["N", 0.8333, 1.0, 0.3181], ["N", 0.6667, 0.1667, 0.3181], ["N", 0.8333, 0.5, 0.3181], ["N", 0.0, 0.8333, 0.3181], ["N", 1.0, 0.3333, 0.3181], ["H", 0.3333, 1.0, 0.299], ["H", 0.1667, 0.1667, 0.299], ["H", 0.3333, 0.5, 0.299], ["H", 0.5, 0.8333, 0.299], ["H", 0.6667, 0.6667, 0.299], ["H", 0.6667, 0.1667, 0.299], ["H", 0.8333, 0.5, 0.299], ["H", 0.0, 0.8333, 0.299], ["H", 1.0, 0.3333, 0.299], ["Ga", 0.0, 0.5013, 0.0066], ["Ga", 0.166, 0.837, 0.0007], ["Ga", 0.9979, 0.9971, 0.0033], ["Ga", 0.1672, 0.3308, 0.998], ["Ga", 0.3341, 0.6654, 0.9961], ["Ga", 0.3367, 0.1756, 0.9996], ["Ga", 0.5059, 0.5026, 0.0012], ["Ga", 0.6668, 0.8343, 0.9971], ["Ga", 0.4967, 0.0005, 0.9991], ["Ga", 0.6723, 0.3305, 0.9971], ["Ga", 0.8308, 0.6651, 0.0006], ["Ga", 0.8329, 0.1654, 0.9992], ["N", 0.1695, 0.67, 0.0111], ["N", 0.3309, 0.0044, 0.0115], ["N", 0.1674, 0.1678, 0.012], ["N", 0.3316, 0.4982, 0.0107], ["N", 0.497, 0.8317, 0.0106], ["N", 0.5067, 0.3331, 0.0118], ["N", 0.6712, 0.6736, 0.0125], ["N", 0.8315, 0.9998, 0.0122], ["N", 0.667, 0.1654, 0.0117], ["N", 0.8317, 0.4988, 0.0124], ["N", 0.9995, 0.8298, 0.0136], ["N", 0.0032, 0.3344, 0.0114], ["Ga", 0.17, 0.6693, 0.0486], ["Ga", 0.3339, 0.0016, 0.0481], ["Ga", 0.1678, 0.1675, 0.0484], ["Ga", 0.3329, 0.5001, 0.0475], ["Ga", 0.5001, 0.833, 0.0472], ["Ga", 0.5014, 0.3331, 0.048], ["Ga", 0.6676, 0.669, 0.0484], ["Ga", 0.8312, 0.9989, 0.0483], ["Ga", 0.6663, 0.1666, 0.0478], ["Ga", 0.8303, 0.4994, 0.049], ["Ga", 0.9997, 0.8323, 0.0492], ["Ga", 0.0005, 0.3309, 0.0487], ["N", 0.0, 0.5, 0.0605], ["N", 0.1667, 0.8333, 0.0605], ["N", 0.0, 0.0, 0.0605], ["N", 0.1667, 0.3333, 0.0605], ["N", 0.3333, 0.6667, 0.0605], ["N", 0.3333, 0.1667, 0.0605], ["N", 0.5, 0.5, 0.0605], ["N", 0.6667, 0.8333, 0.0605], ["N", 0.5, 0.0, 0.0605], ["N", 0.6667, 0.3333, 0.0605], ["N", 0.8333, 0.6667, 0.0605], ["N", 0.8333, 0.1667, 0.0605], ["Ga", 0.0, 0.5, 0.097], ["Ga", 0.1667, 0.8333, 0.097], ["Ga", 0.0, 0.0, 0.097], ["Ga", 0.1667, 0.3333, 0.097], ["Ga", 0.3333, 0.6667, 0.097], ["Ga", 0.3333, 0.1667, 0.097], ["Ga", 0.5, 0.5, 0.097], ["Ga", 0.6667, 0.8333, 0.097], ["Ga", 0.5, 0.0, 0.097], ["Ga", 0.6667, 0.3333, 0.097], ["Ga", 0.8333, 0.6667, 0.097], ["Ga", 0.8333, 0.1667, 0.097], ["N", 0.1667, 0.6667, 0.109], ["N", 0.3333, 1.0, 0.109], ["N", 0.1667, 0.1667, 0.109], ["N", 0.3333, 0.5, 0.109], ["N", 0.5, 0.8333, 0.109], ["N", 0.5, 0.3333, 0.109], ["N", 0.6667, 0.6667, 0.109], ["N", 0.8333, 1.0, 0.109], ["N", 0.6667, 0.1667, 0.109], ["N", 0.8333, 0.5, 0.109], ["N", 0.0, 0.8333, 0.109], ["N", 1.0, 0.3333, 0.109], ["Ga", 0.1667, 0.6667, 0.1455], ["Ga", 0.3333, 1.0, 0.1455], ["Ga", 0.1667, 0.1667, 0.1455], ["Ga", 0.3333, 0.5, 0.1455], ["Ga", 0.5, 0.8333, 0.1455], ["Ga", 0.5, 0.3333, 0.1455], ["Ga", 0.6667, 0.6667, 0.1455], ["Ga", 0.8333, 1.0, 0.1455], ["Ga", 0.6667, 0.1667, 0.1455], ["Ga", 0.8333, 0.5, 0.1455], ["Ga", 0.0, 0.8333, 0.1455], ["Ga", 1.0, 0.3333, 0.1455], ["N", 0.0, 0.5, 0.1575], ["N", 0.1667, 0.8333, 0.1575], ["N", 0.0, 0.0, 0.1575], ["N", 0.1667, 0.3333, 0.1575], ["N", 0.3333, 0.6667, 0.1575], ["N", 0.3333, 0.1667, 0.1575], ["N", 0.5, 0.5, 0.1575], ["N", 0.6667, 0.8333, 0.1575], ["N", 0.5, 0.0, 0.1575], ["N", 0.6667, 0.3333, 0.1575], ["N", 0.8333, 0.6667, 0.1575], ["N", 0.8333, 0.1667, 0.1575], ["Ga", 0.0, 0.5, 0.1941], ["Ga", 0.1667, 0.8333, 0.1941], ["Ga", 0.0, 0.0, 0.1941], ["Ga", 0.1667, 0.3333, 0.1941], ["Ga", 0.3333, 0.6667, 0.1941], ["Ga", 0.3333, 0.1667, 0.1941], ["Ga", 0.5, 0.5, 0.1941], ["Ga", 0.6667, 0.8333, 0.1941], ["Ga", 0.5, 0.0, 0.1941], ["Ga", 0.6667, 0.3333, 0.1941], ["Ga", 0.8333, 0.6667, 0.1941], ["Ga", 0.8333, 0.1667, 0.1941], ["N", 0.1667, 0.6667, 0.206], ["N", 0.3333, 1.0, 0.206], ["N", 0.1667, 0.1667, 0.206], ["N", 0.3333, 0.5, 0.206], ["N", 0.5, 0.8333, 0.206], ["N", 0.5, 0.3333, 0.206], ["N", 0.6667, 0.6667, 0.206], ["N", 0.8333, 1.0, 0.206], ["N", 0.6667, 0.1667, 0.206], ["N", 0.8333, 0.5, 0.206], ["N", 0.0, 0.8333, 0.206], ["N", 1.0, 0.3333, 0.206], ["H", 0.3333, 1.0, 0.2251], ["H", 0.1667, 0.1667, 0.2251], ["H", 0.3333, 0.5, 0.2251], ["H", 0.5, 0.8333, 0.2251], ["H", 0.6667, 0.6667, 0.2251], ["H", 0.6667, 0.1667, 0.2251], ["H", 0.8333, 0.5, 0.2251], ["H", 0.0, 0.8333, 0.2251], ["H", 1.0, 0.3333, 0.2251], ["Ca", 0.7172, 0.9087, 0.6268], ["O", 0.9649, 0.3878, 0.6678], ["O", 0.8771, 0.1892, 0.5598], ["Ca", 0.5705, 0.392, 0.9428], ["O", 0.2844, 0.2331, 0.6024], ["O", 0.8728, 0.4222, 0.6085], ["Si", 0.0524, 0.5189, 0.7938], ["O", 0.3361, 0.4335, 0.6647], ["O", 0.8173, 0.1343, 0.9154], ["Ca", 0.1201, 0.2764, 0.6388], ["O", 0.6211, 0.5674, 0.9119], ["O", 0.8859, 0.8611, 0.6041], ["Ca", 0.5562, 0.2125, 0.6763], ["Ca", 0.1874, 0.8227, 0.6896], ["Ca", 0.8805, 0.6477, 0.7833], ["Ca", 0.1638, 0.6812, 0.9374], ["O", 0.5029, 0.2975, 0.8604], ["O", 0.334, 0.7649, 0.6614], ["O", 0.0854, 0.204, 0.686], ["Ca", 0.9515, 0.0819, 0.9407], ["Ca", 0.047, 0.1306, 0.7266], ["Ca", 0.6628, 0.1023, 0.5723], ["Ca", 0.6856, 0.7191, 0.5794], ["O", 0.1707, 0.1328, 0.9265], ["O", 0.8709, 0.6775, 0.9667], ["O", 0.1445, 0.8417, 0.9651], ["Ca", 0.9556, 0.8594, 0.6448], ["O", 0.8828, 0.8255, 0.8002], ["O", 0.6437, 0.0773, 0.6647], ["O", 0.6594, 0.8427, 0.963], ["O", 0.2076, 0.6358, 0.782], ["O", 0.6181, 0.2775, 0.559], ["O", 0.5907, 0.0116, 0.61], ["Ca", 0.7793, 0.4752, 0.5765], ["O", 0.9726, 0.5333, 0.9111], ["O", 0.0997, 0.0043, 0.5559], ["O", 0.9376, 0.479, 0.7707], ["Ca", 0.8439, 0.6505, 0.9069], ["O", 0.3152, 0.7643, 0.7246], ["Ca", 0.169, 0.4317, 0.6912], ["Si", 0.9826, 0.7876, 0.7337], ["O", 0.139, 0.0771, 0.8239], ["Si", 0.9918, 0.8291, 0.9572], ["O", 0.3091, 0.6482, 0.9623], ["O", 0.651, 0.8753, 0.5591], ["O", 0.4356, 0.9778, 0.5572], ["O", 0.0138, 0.7061, 0.6585], ["Ca", 0.9336, 0.8901, 0.8409], ["O", 0.8233, 0.0488, 0.7197], ["Ca", 0.001, 0.1028, 0.5832], ["Ca", 0.0451, 0.6176, 0.8689], ["Ca", 0.4496, 0.4084, 0.8919], ["O", 0.1464, 0.2868, 0.9635], ["Ca", 0.0112, 0.1721, 0.8156], ["O", 0.5424, 0.6986, 0.7063], ["O", 0.4788, 0.0145, 0.9657], ["Si", 0.2542, 0.2646, 0.9456], ["Ca", 0.2745, 0.1893, 0.6763], ["O", 0.2716, 0.8619, 0.9132], ["O", 0.8459, 0.6895, 0.5588], ["O", 0.9828, 0.8432, 0.9276], ["Ca", 0.0445, 0.5505, 0.6359], ["Ca", 0.3469, 0.4642, 0.5842], ["O", 0.3462, 0.2173, 0.9643], ["Si", 0.2824, 0.1209, 0.6225], ["Ca", 0.7704, 0.2201, 0.6295], ["O", 0.8263, 0.7438, 0.7443], ["Ca", 0.3486, 0.1238, 0.8305], ["Ca", 0.1381, 0.9526, 0.8961], ["Ca", 0.7957, 0.1338, 0.8754], ["Ca", 0.499, 0.6361, 0.9435], ["Ca", 0.8738, 0.5286, 0.6838], ["O", 0.4236, 0.1794, 0.6396], ["O", 0.1529, 0.0794, 0.6418], ["O", 0.5846, 0.1072, 0.8754], ["O", 0.542, 0.5197, 0.9689], ["O", 0.9752, 0.7739, 0.8726], ["O", 0.018, 0.6019, 0.8154], ["Ca", 0.4285, 0.9695, 0.6393], ["Ca", 0.7745, 0.8918, 0.77], ["O", 0.7545, 0.8169, 0.6636], ["O", 0.0362, 0.9246, 0.716], ["O", 0.5253, 0.6981, 0.6086], ["O", 0.3522, 0.4001, 0.929], ["O", 0.3091, 0.6259, 0.5601], ["Ca", 0.8649, 0.3346, 0.9371], ["Ca", 0.1076, 0.9783, 0.7865], ["O", 0.2598, 0.7124, 0.857], ["O", 0.8756, 0.0546, 0.847], ["O", 0.1864, 0.479, 0.6159], ["O", 0.9907, 0.102, 0.7711], ["Ca", 0.3942, 0.8802, 0.8807], ["O", 0.9888, 0.9611, 0.9697], ["Ca", 0.1092, 0.6027, 0.7413], ["O", 0.3174, 0.97, 0.7989], ["Ca", 0.8589, 0.1509, 0.6825], ["O", 0.5462, 0.8314, 0.7658], ["O", 0.079, 0.8026, 0.7581], ["O", 0.4771, 0.2198, 0.9081], ["Ca", 0.4271, 0.655, 0.7413], ["O", 0.7133, 0.3446, 0.9638], ["O", 0.9845, 0.5346, 0.5579], ["Ca", 0.3699, 0.8775, 0.7646], ["Ca", 0.7765, 0.8376, 0.7065], ["Ca", 0.6495, 0.0167, 0.9461], ["O", 0.1147, 0.3984, 0.732], ["Ca", 0.2545, 0.7671, 0.8187], ["Ca", 0.4473, 0.8107, 0.582], ["Si", 0.4823, 0.1726, 0.8792], ["O", 0.9858, 0.6664, 0.7161], ["O", 0.1659, 0.3127, 0.5604], ["O", 0.9132, 0.1422, 0.6208], ["Ca", 0.0352, 0.8254, 0.5815], ["Ca", 0.3707, 0.6133, 0.6393], ["Ca", 0.4881, 0.8643, 0.6938], ["Ca", 0.369, 0.1332, 0.5713], ["Ca", 0.9518, 0.2781, 0.7607], ["O", 0.263, 0.9844, 0.6063], ["Ca", 0.3359, 0.0348, 0.9415], ["Ca", 0.0394, 0.4085, 0.5807], ["O", 0.5302, 0.504, 0.5605], ["Ca", 0.5679, 0.5721, 0.6759], ["O", 0.6493, 0.4342, 0.684], ["O", 0.8459, 0.1696, 0.9656], ["O", 0.3552, 0.0427, 0.6882], ["O", 0.0413, 0.372, 0.8008], ["O", 0.3282, 0.0398, 0.87]]}, "definitions": "The barrier for holes is the channel's valence edge less the insulator's, and that for electrons is the insulator's conduction edge less the channel's. By our own rule, the glass's valence edge passes over one filled level for every 20 anions, which in oxides usually puts it 0.2 to 0.7 eV under the highest, and with nitrogen can put it further. Its conduction edge passes over up to as many empty levels that are spread over fewer than ten atoms.", "run_times": ["r²SCAN and HSE06 on the channel's crystal (4 atoms): 11 s on 16 vCPUs (Intel Xeon).", "melt, quench and vibrations of the glass with PET-MAD, 6 runs (111 atoms): 1,901 to 1,991 s each on 4 vCPUs (AMD EPYC).", "r²SCAN relaxation of the glass in the DFT code, 6 runs (111 atoms): 88 to 778 s each on 16 vCPUs (AMD EPYC, Intel Xeon).", "levels of the glass in the DFT code, once with HSE06 and twice with dielectric-dependent PBE0, 6 runs (111 atoms): 280 to 540 s each on 16 vCPUs (AMD EPYC, Intel Xeon).", "melt and quench of the insulator on the channel with PET-MAD, 10 runs (295 atoms): 713 to 2,824 s each on 16 vCPUs (AMD EPYC, Intel Xeon).", "r²SCAN relaxation of the stack in the DFT code, 10 runs (385 atoms): 631 to 1,367 s each on 16 vCPUs (AMD EPYC, Intel Xeon)."]}